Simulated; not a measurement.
{"formula": "BiPt2O6", "space_group": "P-31m", "property": "electric field gradients and quadrupole couplings", "method": {"name": "r²SCAN", "program": "dft", "known_error": "In our tests on 74 crystals, 83 quadrupole couplings of various elements lay typically 10% from the measured ones, and within 25% four times in five, though small ones can be far off."}, "notes": ["The gradients are for atoms at rest. Vzz is the tensor's principal value of largest size. A coupling is the size of eQVzz/h, for the isotope's tabulated quadrupole moment Q (Stone, IAEA, INDC(NDS)-0833, 2021, and for Bi arXiv:2503.19488). The gradients are calculated with harder PAW data than usual, which can change the gradients at elements other than Bi by about a tenth.", "Spin–orbit coupling is left out, which can move the gradients at and beside Bi and Pt. In our tests it moved some heavy elements' by next to nothing, and Bi's in Bi₂Se₃ by over half."], "caution": "Some of these results are doubtful; see the notes after them.", "structure": {"cell": {"a": 5.274, "c": 4.729}, "sites": [["Bi", "1a", 0, 0, 0], ["Pt", "2d", "1/3", "2/3", 0.5], ["O", "6k", 0.3645, 0, 0.2725]], "relaxed_in": "r²SCAN", "starting_structure": "a calculated one from the Alexandria database"}, "values": {"sites": {"Bi": {"Vzz_1e21_V_per_m2": -12.4, "asymmetry": 0.0, "Vzz_axis": "along c", "isotope": "209Bi", "quadrupole_coupling_size_MHz": 126, "highest_NQR_line_MHz": 21.0}, "Pt": {"Vzz_1e21_V_per_m2": null}, "O": {"Vzz_1e21_V_per_m2": -14.4, "asymmetry": 0.07, "isotope": "17O", "quadrupole_coupling_size_MHz": 8.88, "highest_NQR_line_MHz": 2.66}}}, "ground_state": {"method": "r²SCAN", "program": "dft", "energy_above_hull_meV_per_atom": 42, "magnetic_order": "none"}, "notes_on_the_results": {"notes": ["In 10²¹ V/m², Vzz comes out as −0.5 (asymmetry 0.00) at Pt. That isn't given as a value, since it's what is left of large parts that cancel, on which our codes have disagreed.", "By Löwdin's projections, Bi's p orbital along the axis of Vzz holds 0.54 electrons, and the two across it 0.49 each on average. These counts move charge from anions to cations, so they compare only between sites with like neighbours, and to about 0.03 electron. In our tests an imbalance of under 0.2 electron followed the gradient poorly.", "At O, a coarser mesh of k-points may change the gradient by up to a quarter, or by 0.04 × 10²¹ V/m² where it is small.", "The remaining notes are on the crystal's structure and ground state.", "Spin–orbit coupling takes the ground state's density of states at the Fermi level from 0.23 to 0.29 per eV per atom."]}, "run_times": {"this_property": ["r²SCAN single point with electric field gradients, 2 runs (9 atoms, 800 eV cutoff): 12 s (2,016 k-points) and 23 s (4,116 k-points) on 16 vCPUs (AMD EPYC).", "r²SCAN single point (9 atoms, 1,100 k-points): 20 s on 4 vCPUs (AMD EPYC).", "Together these used 11 vCPU-minutes."]}}